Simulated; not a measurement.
{"formula": "Co2SbP", "space_group": "Pmmn", "property": "magnetic ground state among collinear orders", "method": {"name": "r²SCAN", "program": "dft", "known_error": "On metals of V to Ni other than oxides and halides in our tests, it told rightly whether a magnet has a net moment or is an antiferromagnet in 82 of 96, made strong magnets' net moments 14% too large on average, and gave moments to 13 of 22 that have no magnetic order. Its competing phases and elements may have used any of our builds. Put on one zero, their energies agreed within 0.13 meV per atom in nine of ten, but about one magnetic run in fifty ended in another state."}, "notes": ["The values leave out spin–orbit coupling.", "r²SCAN puts the magnetic metals Cr, Fe and Co too low in energy beside many of their compounds, so one that has been made can seem unstable, most of all where that element is among its competing phases."], "caution": "Some of these results are doubtful; see the notes after them.", "structure": {"origin_choice": 2, "cell": {"a": 3.575, "b": 5.102, "c": 6.125}, "sites": [["Co", "4e", 0.25, 0.0082, 0.2012], ["Sb", "2a", 0.25, 0.25, 0.5849], ["P", "2b", 0.25, 0.75, 0.912]], "relaxed_in": "r²SCAN", "starting_structure": "a calculated one from the Open Quantum Materials Database"}, "values": {"magnetic_order": "none", "kind_of_order_is_decided_in_this_method": true, "net_moment_μB_per_formula_unit": 0.0, "list_of_orders": [{"order": "parallel spins (0.3 μB on Co)", "energy_meV_per_magnetic_atom": 0}, {"order": "spins opposed in all of the Co–Co pairs at 2.97 Å, all at 4.09 Å and none at 6.06 Å (0.3 μB on Co)", "energy_meV_per_magnetic_atom": 0.3}, {"order": "spins opposed in half of the Co–Co pairs at 2.97 Å, half at 4.09 Å and all at 6.06 Å (0.3 μB on Co)", "energy_meV_per_magnetic_atom": 1.0}, {"order": "spins opposed in none of the Co–Co pairs at 2.97 Å, all at 4.09 Å and all at 6.06 Å (0.4 μB on Co)", "energy_meV_per_magnetic_atom": 1.5}]}, "ground_state": {"method": "r²SCAN", "program": "dft", "energy_above_hull_meV_per_atom": 120}, "notes_on_the_results": {"notes": ["By their coarse meshes of k-points, the list's energies can be several meV off.", "This is the lowest state found from 18 collinear starts. The list's distances and energies, per Co, are from rougher runs with fewer k-points, on the structure relaxed from parallel spins. With the two compared states relaxed and with the full k-points, this state lies 5.1 meV per Co below parallel spins. The list leaves out further states, from +3.3 up."]}}